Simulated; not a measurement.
{"formula": "Cs2ZrI4Cl2", "space_group": "C2/m", "property": "orbital make-up of the electronic states", "method": {"name": "r²SCAN+rVV10, with Löwdin's projections of the states", "program": "our DFT code", "known_error": "In our tests on 61 crystals, our DFT code and VASP agreed within 0.05 eV on a centre and 1 point on a share nine times in ten, but another choice of orbitals often changes a share by 10 to 60% of itself, and typically moves a centre by 0.1 eV, or by 0.3 for an early metal's d and 0.7 for a metal's p."}, "notes": ["Our DFT code projects the states on free atoms' orbitals, made orthogonal by Löwdin's method, and our own script averages over energy, so counts and shares are approximate.", "A shell's centre is the mean energy of the middle 80% of its filled states, over all its element's atoms, and its marks are the means around their 10% and 90% points. Its count includes its share of the bonds, so a formally empty shell has one too.", "Energies are from the valence-band top, and states are counted down to −17 eV. A shell may have gaps between its marks, so its centre is a mean and needn't be a level. Weight in a distant band can pull a mark far out, and the centre too.", "The shares of the highest filled and the lowest empty state are means over any states that are degenerate with them. Those within 0.3 eV can differ, since a flatter band nearby can outweigh that state.", "The rest of the states lies in shells that aren't named, such as most elements' outer s, or in no orbital, as between the atoms. Most metals' empty p shells aren't projected on, so their neighbours' counts and shares take in part of that weight.", "The empty d shell of Cs isn't projected on, so the other atoms' shares take in part of that weight.", "These states are calculated without spin–orbit coupling, which would split Cs 5p and I 5p.", "The remaining notes are on the crystal's structure and ground state.", "The gap of a halide in r²SCAN+rVV10 is typically 25 to 35% too narrow, by our tests.", "With spin–orbit coupling a gap in r²SCAN+rVV10 is usually too narrow, so it needn't be nearer the real one than the gap without."], "structure": {"cell": {"a": 13.21, "b": 8.15, "c": 6.601, "beta": 97.91}, "sites": [["Cs", "4i", 0.3409, 0, 0.7011], ["Zr", "2a", 0, 0, 0], ["I", "8j", 0.1003, 0.25, 0.791], ["Cl", "4i", 0.1442, 0, 0.2749]], "relaxed_in": "r²SCAN+rVV10", "starting_structure": "a calculated one from the Alexandria database"}, "values": {"filled_shells": {"Cs 5p": {"electrons_per_atom": 6.0, "centre_eV": -7.22, "lower_mark_eV": -7.3, "upper_mark_eV": -7.2}, "Zr 4d": {"electrons_per_atom": 2.5, "centre_eV": null, "lower_mark_eV": null, "upper_mark_eV": -1.5}, "I 5p": {"electrons_per_atom": 5.4, "centre_eV": -1.19, "lower_mark_eV": -2.7, "upper_mark_eV": -0.3}, "Cl 3p": {"electrons_per_atom": 5.5, "centre_eV": -2.52, "lower_mark_eV": -3.6, "upper_mark_eV": -1.0}}, "shares_within_0.3_eV_of_the_valence_band_top_percent": {"I 5p": 95, "Cl 3p": 3, "Zr 4d": 1, "the rest": 1}, "shares_within_0.3_eV_of_the_conduction_band_bottom_percent": {"Zr 4d": 79, "I 5p": 15, "the rest": 5}, "shares_of_the_highest_filled_state_percent": {"I 5p": 98, "Zr 4d": 1, "Cl 3p": 1, "the rest": 1}, "shares_of_the_lowest_empty_state_percent": {"Zr 4d": 82, "I 5p": 10, "the rest": 7}}, "ground_state": {"method": "r²SCAN+rVV10", "program": "our DFT code", "energy_above_hull_meV_per_atom": 27, "magnetic_order": "none"}, "notes_on_the_results": {"notes": ["Part of Zr 4d lies far down, among the s bands, which pull its lower mark down to −9.1 eV, and can pull its centre too, which comes out at −2.83 eV, so neither is given as a value.", "The highest energy at which Cs 5p holds most of the states is −7.13 eV, and the next band begins 3.20 eV above that."]}, "run_times": {"this_property": ["Our DFT code, r²SCAN+rVV10 single point with density of states (9 atoms, 4×4×4 k-mesh, 576-point k-mesh for the density of states): 35 s on 16 vCPUs (Intel Xeon)."]}}